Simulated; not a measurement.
{"formula": "HfTaCo2", "space_group": "Cmcm", "property": "electric field gradients and quadrupole couplings", "method": {"name": "r²SCAN", "program": "dft", "known_error": "In our tests on 74 crystals, none a known magnet or with a U, 83 quadrupole couplings lay typically 10% from the measured ones, but small ones can be far off, and in four salts with nearly degenerate d orbitals Fe's Mössbauer splittings were mostly 1.6 to 3 times too large."}, "notes": ["The gradients are for atoms at rest. Vzz is the tensor's principal value of largest size. A coupling is the size of eQVzz/h, for the isotope's tabulated quadrupole moment Q (Stone, IAEA, INDC(NDS)-0833, 2021).", "Spin–orbit coupling is left out, which can move the gradients at and beside Hf and Ta. In our tests it moved some heavy elements' by next to nothing, and Bi's in Bi₂Se₃ by over half.", "The gradients are those of the magnetic state, whose order, uneven filling of the orbitals or slight distortion can give a site a gradient or an asymmetry that the structure's symmetry forbids. Where it makes a site's atoms differ, the largest is given. An NQR line leaves out the hyperfine field of that order, which would split it.", "The remaining notes are on the crystal's structure and ground state.", "r²SCAN puts the magnetic metals Cr, Fe and Co too low in energy beside many of their compounds, so one that has been made can seem unstable, most of all where that element is among its competing phases.", "r²SCAN can give a metal moments that are too large, or that the real one lacks, and can choose the wrong order."], "caution": "Some of these results are doubtful; see the notes after them.", "values": {"sites": {"Hf": {"Vzz_1e21_V_per_m2": -4.86, "asymmetry": 0.47, "isotope": "177Hf", "quadrupole_coupling_size_MHz": 396, "highest_NQR_line_MHz": 82.9}, "Ta": {"Vzz_1e21_V_per_m2": 4.26, "asymmetry": 0.65, "isotope": "181Ta", "quadrupole_coupling_size_MHz": 327, "highest_NQR_line_MHz": 66.9}, "Co": {"Vzz_1e21_V_per_m2": -1.06, "asymmetry": 0.83, "Vzz_axis": "towards a neighbouring Ta", "isotope": "59Co", "quadrupole_coupling_size_MHz": 10.8, "highest_NQR_line_MHz": 2.14}}}, "structure": {"cell": {"a": 6.244, "b": 8.828, "c": 4.394}, "sites": [["Hf", "4c", 0, 0.1281, 0.25], ["Ta", "4c", 0, 0.6193, 0.25], ["Co", "8g", 0.2473, 0.374, 0.25]], "relaxed_in": "r²SCAN", "starting_structure": "a calculated one from the Alexandria database"}, "ground_state": {"method": "r²SCAN", "program": "dft", "energy_above_hull_meV_per_atom": 30, "magnetic_order": "ferromagnetic"}, "notes_on_the_results": {"notes": ["By Löwdin's projections, Co's d orbitals hold 7.73 electrons, and dxy + dx²−y² − (dxz + dyz)/2 − dz² is +0.02, with z along the axis of Vzz. These counts move charge from anions to cations, so they compare only between sites with like neighbours, and to about 0.03 electron. A positive imbalance makes Vzz more positive, but uneven p orbitals, which aren't counted, often outweigh it.", "At Hf and Ta, a coarser mesh of k-points may change the gradient by up to a quarter, or by 0.04 × 10²¹ V/m² where it is small.", "Where the asymmetry is near 1, Vzz's sign and axis say little.", "The remaining notes are on the crystal's structure and ground state.", "The crystal's relaxation moved far from the starting structure.", "The crystal's relaxation began in space group P2_1/m with 8 atoms in the primitive cell, and ended within 0.03 Å of the higher symmetry of space group Cmcm."]}, "run_times": {"this_property": ["r²SCAN single point with electric field gradients, 2 runs (8 atoms, spin-polarised): 70 s (1,600 k-points) and 1.8 min (3,380 k-points) on 16 vCPUs (AMD EPYC).", "r²SCAN single point (8 atoms, 720 k-points, spin-polarised): 37 s on 16 vCPUs (AMD EPYC).", "Together these used 58 vCPU-minutes."]}}